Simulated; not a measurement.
{"formula": "Mg3P2", "space_group": "Ia-3", "property": "point defect", "of": {"defect": "Yb on Mg's site"}, "method": {"name": "r²SCAN supercell at one k-point, searched from several starting structures in PBEsol, corrected for its size, and set against HSE06's band edges", "program": "VASP 6.6.1, with our DFT code for the band edges and the permittivity, and pydefect 0.10.1 for the correction", "known_error": "Levels of a 4f shell weren't checked against measurement, but in r²SCAN Eu's lay 1.1 and 2.9 eV nearer the valence band, in two crystals, than an empirical model of spectra puts them; formation energies were 0.5 eV off for Schottky and Frenkel pairs, nearly all in halides, and a like calculation of neutral oxygen vacancies was 0.8 eV off."}, "notes": ["An electron that might trap itself beside it wasn't sought. Only the nearest neighbours are listed, so longer bonds may be left out.", "The remaining notes are on the crystal's structure and ground state.", "The gap in r²SCAN is typically 20 to 30% too narrow, by our tests."], "caution": "Some of these results are doubtful; see the notes after them.", "structure": {"cell": {"a": 12.011}, "sites": [["Mg", "48e", 0.1038, 0.1362, 0.6299], ["P", "8a", 0, 0, 0], ["P", "24d", 0.2737, 0, 0.25]], "relaxed_in": "r²SCAN", "starting_structure": "a measured one from the Crystallography Open Database"}, "values": {"stable_charges": null, "transition_levels": null, "formation_energy_with_fermi_level_at_valence_band_top_eV": null, "formation_energy_with_fermi_level_in_mid_gap_eV": null}, "ground_state": {"method": "r²SCAN", "program": "our DFT code", "energy_above_hull_meV_per_atom": 0, "magnetic_order": "none"}, "notes_on_the_results": {"notes": ["Charges from +2 to −2 were calculated, in a supercell of 80 atoms whose images lie 12.0 Å apart. There, at one mean-value k-point, away from Γ, VASP relaxed 16 defect structures with PBEsol, and then, with r²SCAN, the best at each charge that the defect held. A relaxation stops, often at its first step in the second functional, once it is predicted to gain under 4 meV more in the first or 8 meV in the second, and that gain is counted. One that runs out of steps may have up to 50 meV left. The size correction (after Kumagai and Oba) uses a static permittivity of 11.0.", "The band edges are HSE06's, by our DFT code, 2.2 eV apart. Aligned by the mean electrostatic potential, HSE06's valence-band top lies 0.31 eV below r²SCAN's, and its conduction-band bottom 0.03 eV below r²SCAN's, whose gap is 1.97 eV with the supercell's settings. Unless it is said below, a deep level stays put while those edges move, so its depth changes by that edge's shift.", "The defect's levels aren't settled, since at a charge of +2, +1, 0, −1 and −2 a run didn't finish or didn't settle.", "The study goes on without counting those runs of the defect, so none of the numbers below is settled. That leaves no calculated state at a charge of −2, though one there may be stable. It may lie far lower, so any formation energy below may be far too high, and any charge beyond those that were calculated is a guess. As the Fermi level rises through the gap, the defect's charge goes from +1 to 0. (+1/0) lies 0.90 eV above the valence-band top and 1.34 eV below the conduction-band bottom.", "At a charge of 0, it has 4 P at 2.67 to 2.75 Å, where Mg had 4 P at 2.53 to 2.63 Å. At a charge of +1, with one unpaired electron and 79% of the atoms' spin on one Yb, it has 4 P at 2.65 to 2.69 Å, where Mg had 4 P at 2.53 to 2.63 Å.", "Formation energy, not settled: 0.95 eV with the Fermi level in mid-gap (0.04 eV at the valence-band top and 0.95 eV at the conduction-band bottom), under the conditions of growth that favour the defect most, with chemical potentials, counted from the elements at 0 K, of −1.60 eV for Yb and 0.00 eV for Mg, in equilibrium with solid YbMg₂P₂ (structure by analogy).", "At a charge of +1 the defect can capture an electron from the conduction-band bottom, which frees 1.34 eV. Its luminescence isn't settled, since its levels aren't, so these numbers are only for information. The atoms then move, by 0.9 amu^½ Å in mass-weighted distance, and give 0.20 eV to phonons, so the emission peaks at 1.14 eV. Of that relaxation, 0.09 eV is the correction for the cell's size, mostly for the ions' polarisation beyond it. The motion and its forces are only those within the cell. By the forces that set off that motion, the phonons' mean energy is 34 meV, and so the Huang–Rhys factor is 6.1. That makes the band 0.20 eV wide at half its height in the cold, and 0.26 eV at 300 K. The two states' parabolas cross 1.6 eV up, which is the classical barrier to capture without light. Any error in HSE06's gap passes into these energies.", "At a charge of +2, +1, 0, −1 and −2 at least one starting structure didn't settle, or rearranged the whole cell, and is left out. Where Yb has a partly filled d or f shell, its levels are less sure, since r²SCAN misplaces such a shell. Spin–orbit coupling is left out, though it is strong in the f shell of Yb."]}, "run_times": {"this_property": ["Our DFT code, r²SCAN single point (40 atoms, 3×3×3 k-mesh): 14 s on 4 vCPUs (AMD EPYC).", "Our DFT code, HSE06 single point (40 atoms, 3×3×3 k-mesh): 93 s on 32 vCPUs (AMD EPYC).", "Our DFT code, r²SCAN single point with band energies (40 atoms, 3×3×3 k-mesh, bands at 4 k-points): 8 s on 16 vCPUs (AMD EPYC).", "Our DFT code, r²SCAN DFPT Γ-point phonons, permittivity and Born charges with their ground state (40 atoms, 3×3×3 k-mesh, further k-points of its own for the field's response): 2.4 min on 16 vCPUs (AMD EPYC).", "pydefect, finite-size charge corrections, 11 runs: 2 to 3 s each on 4 vCPUs, summing to 25 s.", "Its runs, timed or not, include those on the perfect crystal, and any on an element, but not those behind its hull of competing phases."]}}